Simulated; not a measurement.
{"formula": "CdTeO3", "space_group": "Pnma", "property": "relaxed structure and ground state", "method": {"name": "PBEsol", "program": "VASP 6.6.1", "in_general": "The crystal is relaxed with density functional theory in VASP, a plane-wave PAW code, using PBEsol, a GGA functional, with spin. DFT starts from a learned potential's guess (PET-MAD or PET-OMat) where that lies near the starting structure, and from the starting structure too where the guess goes far. A few collinear magnetic orders are tried wherever a moment survives, and the relaxation keeps the starting symmetry unless such an order lowers it. All this is at 0 K, for perfectly ordered crystals, without zero-point energy, spin–orbit coupling, a Hubbard U or long-range dispersion forces. VASP gives the energies, forces and stresses, and our own optimiser moves the atoms and the cell, with the stress corrected for the finite cutoff."}, "values": {"volume_Å3_per_atom": 14.68, "density_g_per_cm3": 6.51, "formation_energy_eV_per_atom": -1.155, "band_gap_eV": 2.57, "least_direct_gap_eV": 2.64, "magnetic_order": "none"}, "structure": {"cell": {"a": 7.379, "b": 14.439, "c": 11.025}, "sites": [["Cd", "8d", 0.0394, -0.0005, 0.2323], ["Cd", "8d", 0.206, 0.1319, 0.9828], ["Te", "4c", 0.1979, 0.25, 0.236], ["Te", "4c", 0.4278, 0.25, 0.7338], ["Te", "8d", 0.1824, 0.0868, 0.5004], ["O", "4c", 0.167, 0.25, 0.8544], ["O", "4c", 0.3538, 0.25, 0.0996], ["O", "8d", 0.0014, 0.6485, 0.336], ["O", "8d", 0.0549, 0.1517, 0.1734], ["O", "8d", 0.0924, 0.6028, 0.0821], ["O", "8d", 0.1302, 0.5229, 0.5912], ["O", "8d", 0.2297, 0.5061, 0.8707]], "relaxed_in": "PBEsol", "starting_structure": "a measured one from the Crystallography Open Database", "before_relaxation": {"space_group": "Pnma", "cell": {"a": 7.458, "b": 14.522, "c": 11.046}, "sites": [["Cd", "8d", 0.0352, 0.0007, 0.2329], ["Cd", "8d", 0.2169, 0.133, 0.98], ["Te", "4c", 0.1909, 0.25, 0.2336], ["Te", "4c", 0.4254, 0.25, 0.7301], ["Te", "8d", 0.194, 0.085, 0.5002], ["O", "4c", 0.16, 0.25, 0.8448], ["O", "4c", 0.3478, 0.25, 0.0982], ["O", "8d", 0.0145, 0.6492, 0.3335], ["O", "8d", 0.0596, 0.1525, 0.1743], ["O", "8d", 0.0875, 0.5951, 0.074], ["O", "8d", 0.1376, 0.5192, 0.5932], ["O", "8d", 0.2314, 0.508, 0.8686]]}}, "measured": ["Measured at 293 K: a = 7.458 Å, b = 14.522 Å and c = 11.046 Å (Poupon et al., Dalton Transactions, 2017; COD 7041643). The relaxed volume is 1.8% smaller. In the measured cell, the relaxed fractional coordinates put every atom within 0.15 Å of its measured place. One Te atom's 3 nearest O in the measured crystal lie at a mean of 1.87 Å, and in the relaxed one the same atoms lie at a mean of 1.92 Å. Either the calculation or the measurement may be at fault, since published coordinates are often much less sure than the cell."], "notes_on_the_results": {"notes": ["Relaxed CdTeO₃: space group Pnma, 80 atoms in the primitive cell, 14.68 Å³ per atom, 6.51 g/cm³", "Neighbours: Cd1 and Cd2 have 7 O (6 at 2.24 to 2.44 and 1 at 2.71 to 2.91 Å). Te1 has 3 O (1 at 1.89 and 2 at 1.90 Å) [TeO₃ trigonal pyramid]. Te2 and Te3 have 4 O (3 at 1.90 to 2.02 and 1 at 2.34 to 2.43 Å). O1 has 2 Te at 2.02 and 2.34 Å and 2 Cd at 2.24 Å. O2, O4 and O5 have 1 Te at 1.89 to 1.90 Å and 2 Cd at 2.25 to 2.40 Å. O3 has 2 Te at 1.92 and 2.43 Å and 2 Cd at 2.44 and 2.71 Å. O6 has 1 Te at 1.91 Å and 3 Cd (1 at 2.32, 1 at 2.34 and 1 at 2.91 Å). O7 has 1 Te at 1.95 Å and 3 Cd (2 at 2.29 and 1 at 2.35 Å). The shortest Cd–Cd distance is 3.41 Å.", "Formation energy: −1.155 eV per atom, from hcp Cd (space group P6_3/mmc), trigonal Te (space group P3_121) and O₂ molecules.", "Magnetism: no moments survive from a start with parallel spins.", "Band gap (PBEsol): 2.57 eV, indirect, from Γ to the zone-boundary point k = (0, 0.5, 0.5). The least direct gap is 2.64 eV, at the zone-boundary point k = (0, 0.5, 0.5). Here k is in the reciprocal axes of the conventional cell."]}, "run_times": {"this_calculation": ["The learned potential PET-MAD, first guess at the structure, which DFT may not use (80 atoms): 26 s on 4 vCPUs (AMD EPYC).", "VASP, PBEsol single point, 2 runs (80 atoms): 12 min (4 k-points, spin-polarised, light settings) and 23 min (16 k-points) on 32 vCPUs (AMD EPYC).", "The learned potential PET-OMat, finite-difference Hessian to precondition DFT's relaxation (80 atoms): 24 s on 4 vCPUs (AMD EPYC).", "VASP, PBEsol relaxation (80 atoms, 4 k-points, 4 steps): 19 min on 32 vCPUs (AMD EPYC).", "VASP, PBEsol single point with band energies (80 atoms, 12 k-points, bands at 70 k-points): 88 min on 32 vCPUs (AMD EPYC).", "Together these used 76 vCPU-hours."]}}